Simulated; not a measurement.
{"material": "Pt₂Si on diamond(110)", "family": "contacts to diamond", "design": {"semiconductor": "diamond", "face": "(110)", "contact": "Pt2Si", "termination": null}, "name": "Pt₂Si on diamond(110)", "semiconductor": "diamond", "semiconductor_face": "(110)", "contact": "Pt2Si", "contact_structure": "ThH₂ type", "contact_space_group": "I4/mmm", "spin": "none, so any magnetic order is left out", "terminating_element": null, "segregated_element": null, "method": "Periodic cells of alternating semiconductor and contact, each with two interfaces and its own orientation of the contact, which takes the strain. The learned potential PET-MAD chose each cell's endings and arrangement. Our DFT code then relaxed all but the semiconductor's middle in r²SCAN (PAW, 480 eV). A barrier joins r²SCAN's Fermi level to the bulk's HSE06 band edges through the electrostatic potential in that middle, with spin–orbit coupling in the valence edge. It and the interface energy are means of the cell's two interfaces. The interface energy is against the bulk semiconductor and the strained contact, whose strain energy is the learned potential's, at the chemical potentials given, which are in the middle of any range that is left free, and against the pure element for any added atoms. That with no reservoir has each cell at the potentials that favour it least, of those that the two crystals allow. A relaxation has settled once its forces are under 0.12 eV/Å and the next step promises under 0.03 eV, or once they are under 0.35 eV/Å and two steps have gained under 0.03 eV.", "check_against_measurements": {"summary": "This method failed its comparison with measurements on such contacts. Against published hole barriers of 38 contacts on bare or terminated diamond, it was 0.62 eV off (root mean square), and 0.31 eV too high on average. The difference between two contacts or terminations was 0.66 eV off, which ties with the 0.67 eV of predicting none. Compounds and interface energies are unchecked. That comparison came before terminated faces were made to keep their order, and a rerun of most of those cases was no better. The calculated gap is 5.30 eV, against a measured 5.47 (as quoted by Baumann and Nemanich, Journal of Applied Physics 83, 2072, 1998). So these values are this method's, and aren't known to be a real contact's.", "properties": {}}, "notes": ["every interface is clean and at 0 K; the search lets the outer 3 to 4 Å of each crystal mix, which for a reactive metal can take up most or all of the contact, as that may be only 11 Å thick", "the search is short and can miss the lowest arrangement, and the barriers have no image lowering or band bending", "the k-mesh is shifted to leave out the zone's centre, so states at a band's very edge aren't sampled; a negative barrier means that the Fermi level lies in the band, and its size is rough", "VASP supplied the band edges' small steps from the k-mesh to the true extrema, and the spin–orbit shift"], "caution": "Some of these results are doubtful; see the notes after them.", "electron_barrier_eV": 4.07, "hole_barrier_eV": 1.22, "hse06_band_gap_eV": 5.3, "interface_energy_J_per_m2": 4.17, "interface_energy_with_no_reservoir_J_per_m2": 4.34, "values_are": "means over the cells", "cells_without_a_result": 0, "barrier_standard_error_eV": 0.12, "barrier_standard_error_is": "from the difference between a cell's two interfaces", "chemical_potentials_against_the_elements_eV": {"C": 0.0, "Pt": -0.58, "Si": -1.16}, "cells": [{"contact_face": "(101)", "contact_strains_percent": [-0.4, -4.2], "area_angstrom2": 53.8, "formula": "C156Pt28Si14", "electron_barrier_eV": 3.98, "hole_barrier_eV": 1.32, "interface_energy_J_per_m2": 4.27, "rough_electron_barriers_at_the_semiconductors_upper_and_lower_faces_from_the_field_in_its_middle_eV": [4.21, 3.74], "k_mesh": [4, 4, 1], "largest_force_eV_per_angstrom": 0.253, "relaxation_settled": true, "thickest_mixed_layer_angstrom": 0.0, "contact_atoms": 42, "contact_atoms_over_3.6_angstrom_from_the_semiconductors": 23, "structure_from_the_learned_potential": {"lattice_angstrom": [[0.0, 7.121, 0.0], [-7.553, 0.0, 0.0], [-3.462, -0.138, 28.788]], "species": ["Pt", "Pt", "Pt", "Pt", "Si", "Si", "Si", "Si", "Pt", "Pt", "Pt", "Pt", "C", "C", "C", "C", "C", "C", "C", "C", "C", "C", "C", "C", "C", "C", "C", "C", "C", "C", "C", "C", "C", "C", "C", "C", "C", "C", "C", "C", "C", "C", "C", "C", "C", "C", "C", "C", "C", "C", "C", "C", "C", "C", "C", "C", "C", "C", "C", "C", "C", "C", "C", "C", "C", "C", "C", "C", "C", "C", "C", "C", "C", "C", "C", "C", "C", "C", "C", "C", "C", "C", "C", "C", "C", "C", "C", "C", "C", "C", "C", "C", "C", "C", "C", "C", "C", "C", "C", "C", "C", "C", "C", "C", "C", "C", "C", "C", "C", "C", "C", "C", "C", "C", "C", "C", "C", "C", "C", "C", "C", "C", "C", "C", "C", "C", "C", "C", "C", "C", "C", "C", "C", "C", "C", "C", "C", "C", "C", "C", "C", "C", "C", "C", "C", "C", "C", "C", "C", "C", "C", "C", "C", "C", "C", "C", "C", "C", "C", "C", "C", "C", "C", "C", "C", "C", "C", "C", "Si", "Si", "Pt", "Pt", "Pt", "Pt", "Pt", "Pt", "Pt", "Pt", "Si", "Si", "Si", "Si", "Pt", "Pt", "Pt", "Pt", "Pt", "Pt", "Pt", "Pt", "Si", "Si", "Si", "Si", "Pt", "Pt", "Pt", "Pt"], "cartesian_positions_angstrom": [[-2.512, 1.569, -10.423], [-6.293, 1.76, -10.397], [-4.44, 5.213, -10.36], [-0.598, 5.236, -10.343], [-6.291, 6.531, -9.667], [-4.312, 2.897, -9.606], [-0.72, 2.905, -9.587], [-2.526, 6.455, -9.529], [-4.418, 0.459, -8.557], [-0.63, 0.452, -8.561], [-6.294, 3.87, -8.514], [-2.524, 4.154, -8.482], [-6.291, 5.379, -6.984], [-2.516, 2.656, -6.975], [-4.978, 6.215, -6.974], [-0.054, 6.212, -6.979], [-3.817, 1.811, -6.964], [-1.216, 1.808, -6.962], [-3.721, 5.361, -6.868], [-1.312, 5.361, -6.871], [-7.496, 2.64, -6.865], [-5.092, 2.639, -6.861], [-6.292, 1.851, -6.751], [-2.515, 6.135, -6.741], [-2.517, 0.054, -5.694], [-5.021, 7.108, -5.68], [-1.244, 0.905, -5.682], [-0.012, 7.106, -5.684], [-6.293, 0.835, -5.686], [-3.788, 0.906, -5.685], [-6.293, 4.49, -5.678], [-2.519, 3.531, -5.667], [-7.544, 3.593, -5.668], [-5.042, 3.595, -5.668], [-3.77, 4.423, -5.661], [-1.265, 4.419, -5.666], [-1.254, 1.785, -4.409], [-0.008, 6.23, -4.41], [0.005, 2.671, -4.406], [-3.783, 1.784, -4.41], [-5.031, 6.228, -4.41], [-3.773, 5.341, -4.403], [-2.52, 2.663, -4.407], [-6.298, 5.352, -4.406], [-5.039, 2.674, -4.405], [-1.262, 5.336, -4.406], [-2.516, 6.236, -4.403], [-6.292, 1.775, -4.402], [0.0, 0.0, -3.147], [-1.259, 4.451, -3.147], [0.0, 3.561, -3.147], [-1.259, 0.89, -3.147], [-5.036, 0.0, -3.147], [-6.294, 4.451, -3.147], [-5.036, 3.561, -3.147], [-6.294, 0.89, -3.147], [-2.518, 0.0, -3.147], [-3.777, 4.451, -3.147], [-2.518, 3.561, -3.147], [-3.777, 0.89, -3.147], [-6.294, 1.78, -1.888], [0.0, 6.231, -1.888], [-6.294, 5.341, -1.888], [0.0, 2.67, -1.888], [-3.777, 1.78, -1.888], [-5.036, 6.231, -1.888], [-3.777, 5.341, -1.888], [-5.036, 2.67, -1.888], [-1.259, 1.78, -1.888], [-2.518, 6.231, -1.888], [-1.259, 5.341, -1.888], [-2.518, 2.67, -1.888], [-5.036, 3.561, -0.629], [-6.294, 0.89, -0.629], [-5.036, 0.0, -0.629], [-6.294, 4.451, -0.629], [-2.518, 3.561, -0.629], [-3.777, 0.89, -0.629], [-2.518, 0.0, -0.629], [-3.777, 4.451, -0.629], [0.0, 3.561, -0.629], [-1.259, 0.89, -0.629], [0.0, 0.0, -0.629], [-1.259, 4.451, -0.629], [-3.777, 5.341, 0.629], [-5.036, 2.67, 0.629], [-3.777, 1.78, 0.629], [-5.036, 6.231, 0.629], [-1.259, 5.341, 0.629], [-2.518, 2.67, 0.629], [-1.259, 1.78, 0.629], [-2.518, 6.231, 0.629], [-6.294, 5.341, 0.629], [-7.553, 2.67, 0.629], [-6.294, 1.78, 0.629], [-7.553, 6.231, 0.629], [-2.518, 0.0, 1.888], [-3.777, 4.451, 1.888], [-2.518, 3.561, 1.888], [-3.777, 0.89, 1.888], [0.0, 0.0, 1.888], [-1.259, 4.451, 1.888], [0.0, 3.561, 1.888], [-1.259, 0.89, 1.888], [-5.036, 0.0, 1.888], [-6.294, 4.451, 1.888], [-5.036, 3.561, 1.888], [-6.294, 0.89, 1.888], [-1.259, 1.78, 3.147], [-2.518, 6.231, 3.147], [-1.259, 5.341, 3.147], [-2.518, 2.67, 3.147], [-6.294, 1.78, 3.147], [-7.553, 6.231, 3.147], [-6.294, 5.341, 3.147], [-7.553, 2.67, 3.147], [-3.777, 1.78, 3.147], [-5.036, 6.231, 3.147], [-3.777, 5.341, 3.147], [-5.036, 2.67, 3.147], [-5.044, 3.56, 4.396], [-5.035, 0.0, 4.402], [-6.298, 4.46, 4.406], [0.002, 3.561, 4.407], [-0.002, 0.004, 4.401], [-2.525, 0.004, 4.403], [-3.782, 4.45, 4.403], [-6.295, 0.888, 4.404], [-3.782, 0.897, 4.407], [-1.263, 0.886, 4.407], [-1.255, 4.451, 4.41], [-2.518, 3.566, 4.41], [-5.048, 2.665, 5.641], [-5.038, 6.235, 5.658], [-2.515, 6.236, 5.664], [-6.302, 5.358, 5.66], [-3.773, 5.343, 5.656], [-6.31, 1.783, 5.656], [-0.012, 6.239, 5.662], [-0.007, 2.678, 5.671], [-3.771, 1.783, 5.664], [-1.261, 1.775, 5.672], [-1.266, 5.336, 5.672], [-2.513, 2.669, 5.673], [-5.037, 3.57, 6.872], [-3.799, 4.439, 6.908], [-2.53, 7.114, 6.934], [-5.05, 7.128, 6.916], [-6.3, 4.48, 6.921], [-3.773, 0.878, 6.923], [-7.535, 3.584, 6.936], [-0.017, 0.008, 6.93], [-6.294, 0.89, 6.937], [-1.245, 0.893, 6.948], [-1.266, 4.42, 6.943], [-2.518, 3.54, 6.953], [-6.235, 1.846, 8.137], [-4.962, 2.664, 8.126], [-3.754, 1.782, 8.152], [-2.58, 6.135, 8.168], [-3.889, 5.315, 8.159], [-1.324, 5.317, 8.164], [-6.363, 5.421, 8.194], [-5.077, 6.247, 8.187], [-0.085, 6.226, 8.202], [-7.461, 2.691, 8.204], [-1.157, 1.808, 8.226], [-2.454, 2.611, 8.265], [-4.565, 3.908, 9.511], [-2.565, 7.064, 9.761], [-4.759, 0.614, 9.74], [-0.338, 0.54, 9.786], [-6.868, 4.177, 9.816], [-2.169, 3.941, 9.93], [-4.099, 2.645, 11.545], [-6.119, 6.175, 11.567], [-0.374, 2.541, 11.692], [-2.125, 6.067, 11.769], [-6.03, 3.813, 12.307], [-4.126, 0.21, 12.196], [-2.217, 3.747, 12.49], [-0.302, 0.283, 12.513], [-4.154, 4.972, 13.293], [-2.285, 1.357, 13.348], [-0.287, 4.942, 13.407], [-5.902, 1.438, 13.309], [-5.958, 3.755, 14.978], [-4.11, 0.152, 14.963], [-2.227, 3.74, 14.973], [-0.294, 0.23, 14.984], [-5.94, 1.436, 15.838], [-4.086, 5.006, 15.854], [-2.242, 1.447, 15.855], [-0.32, 4.986, 15.863], [-4.111, 2.729, 16.741], [-2.196, 6.28, 16.707], [-0.291, 2.685, 16.7], [-5.987, 6.203, 16.718]]}, "structure_relaxed_in_r2scan": {"lattice_angstrom": [[0.0, 7.121, 0.0], [-7.553, 0.0, 0.0], [-3.444, 0.191, 28.828]], "species": ["Pt", "Pt", "Pt", "Pt", "Si", "Si", "Si", "Si", "Pt", "Pt", "Pt", "Pt", "C", "C", "C", "C", "C", "C", "C", "C", "C", "C", "C", "C", "C", "C", "C", "C", "C", "C", "C", "C", "C", "C", "C", "C", "C", "C", "C", "C", "C", "C", "C", "C", "C", "C", "C", "C", "C", "C", "C", "C", "C", "C", "C", "C", "C", "C", "C", "C", "C", "C", "C", "C", "C", "C", "C", "C", "C", "C", "C", "C", "C", "C", "C", "C", "C", "C", "C", "C", "C", "C", "C", "C", "C", "C", "C", "C", "C", "C", "C", "C", "C", "C", "C", "C", "C", "C", "C", "C", "C", "C", "C", "C", "C", "C", "C", "C", "C", "C", "C", "C", "C", "C", "C", "C", "C", "C", "C", "C", "C", "C", "C", "C", "C", "C", "C", "C", "C", "C", "C", "C", "C", "C", "C", "C", "C", "C", "C", "C", "C", "C", "C", "C", "C", "C", "C", "C", "C", "C", "C", "C", "C", "C", "C", "C", "C", "C", "C", "C", "C", "C", "C", "C", "C", "C", "C", "C", "Si", "Si", "Pt", "Pt", "Pt", "Pt", "Pt", "Pt", "Pt", "Pt", "Si", "Si", "Si", "Si", "Pt", "Pt", "Pt", "Pt", "Pt", "Pt", "Pt", "Pt", "Si", "Si", "Si", "Si", "Pt", "Pt", "Pt", "Pt"], "cartesian_positions_angstrom": [[-2.543, 1.561, -10.425], [-6.31, 1.674, -10.428], [-4.447, 5.164, -10.307], [-0.644, 5.184, -10.309], [-6.315, 6.462, -9.661], [-4.326, 2.884, -9.609], [-0.748, 2.888, -9.597], [-2.555, 6.505, -9.464], [-4.492, 0.521, -8.562], [-0.605, 0.504, -8.576], [-6.31, 3.807, -8.48], [-2.53, 4.263, -8.451], [-6.296, 5.37, -6.973], [-2.519, 2.657, -6.975], [-4.991, 6.205, -6.964], [-0.05, 6.202, -6.964], [-3.82, 1.83, -6.948], [-1.217, 1.83, -6.954], [-3.722, 5.354, -6.861], [-1.313, 5.351, -6.857], [-7.5, 2.657, -6.867], [-5.086, 2.66, -6.857], [-6.29, 1.85, -6.753], [-2.517, 6.131, -6.73], [-2.516, 0.073, -5.7], [-5.024, 7.107, -5.681], [-1.245, 0.913, -5.689], [-0.015, 7.104, -5.684], [-6.296, 0.825, -5.688], [-3.788, 0.91, -5.687], [-6.293, 4.484, -5.666], [-2.522, 3.531, -5.664], [-7.54, 3.594, -5.662], [-5.046, 3.596, -5.659], [-3.773, 4.423, -5.657], [-1.265, 4.413, -5.662], [-1.253, 1.784, -4.408], [-0.006, 6.229, -4.409], [0.007, 2.672, -4.406], [-3.783, 1.783, -4.408], [-5.03, 6.231, -4.41], [-3.772, 5.343, -4.401], [-2.518, 2.659, -4.406], [-6.295, 5.355, -4.405], [-5.041, 2.672, -4.404], [-1.262, 5.337, -4.405], [-2.515, 6.233, -4.406], [-6.294, 1.779, -4.4], [0.0, 0.0, -3.147], [-1.259, 4.451, -3.147], [0.0, 3.561, -3.147], [-1.259, 0.89, -3.147], [-5.036, 0.0, -3.147], [-6.294, 4.451, -3.147], [-5.036, 3.561, -3.147], [-6.294, 0.89, -3.147], [-2.518, 0.0, -3.147], [-3.777, 4.451, -3.147], [-2.518, 3.561, -3.147], [-3.777, 0.89, -3.147], [-6.294, 1.78, -1.888], [0.0, 6.231, -1.888], [-6.294, 5.341, -1.888], [0.0, 2.67, -1.888], [-3.777, 1.78, -1.888], [-5.036, 6.231, -1.888], [-3.777, 5.341, -1.888], [-5.036, 2.67, -1.888], [-1.259, 1.78, -1.888], [-2.518, 6.231, -1.888], [-1.259, 5.341, -1.888], [-2.518, 2.67, -1.888], [-5.036, 3.561, -0.629], [-6.294, 0.89, -0.629], [-5.036, 0.0, -0.629], [-6.294, 4.451, -0.629], [-2.518, 3.561, -0.629], [-3.777, 0.89, -0.629], [-2.518, 0.0, -0.629], [-3.777, 4.451, -0.629], [0.0, 3.561, -0.629], [-1.259, 0.89, -0.629], [0.0, 0.0, -0.629], [-1.259, 4.451, -0.629], [-3.777, 5.341, 0.629], [-5.036, 2.67, 0.629], [-3.777, 1.78, 0.629], [-5.036, 6.231, 0.629], [-1.259, 5.341, 0.629], [-2.518, 2.67, 0.629], [-1.259, 1.78, 0.629], [-2.518, 6.231, 0.629], [-6.294, 5.341, 0.629], [-7.553, 2.67, 0.629], [-6.294, 1.78, 0.629], [-7.553, 6.231, 0.629], [-2.518, 0.0, 1.888], [-3.777, 4.451, 1.888], [-2.518, 3.561, 1.888], [-3.777, 0.89, 1.888], [0.0, 0.0, 1.888], [-1.259, 4.451, 1.888], [0.0, 3.561, 1.888], [-1.259, 0.89, 1.888], [-5.036, 0.0, 1.888], [-6.294, 4.451, 1.888], [-5.036, 3.561, 1.888], [-6.294, 0.89, 1.888], [-1.259, 1.78, 3.147], [-2.518, 6.231, 3.147], [-1.259, 5.341, 3.147], [-2.518, 2.67, 3.147], [-6.294, 1.78, 3.147], [-7.553, 6.231, 3.147], [-6.294, 5.341, 3.147], [-7.553, 2.67, 3.147], [-3.777, 1.78, 3.147], [-5.036, 6.231, 3.147], [-3.777, 5.341, 3.147], [-5.036, 2.67, 3.147], [-5.039, 3.557, 4.402], [-5.03, -0.001, 4.405], [-6.296, 4.453, 4.406], [0.0, 3.56, 4.41], [-0.003, 0.002, 4.408], [-2.518, -0.006, 4.408], [-3.779, 4.449, 4.404], [-6.293, 0.885, 4.406], [-3.774, 0.892, 4.405], [-1.262, 0.888, 4.409], [-1.259, 4.447, 4.408], [-2.519, 3.561, 4.409], [-5.042, 2.666, 5.656], [-5.036, 6.229, 5.66], [-2.51, 6.226, 5.668], [-6.295, 5.349, 5.666], [-3.772, 5.34, 5.661], [-6.301, 1.78, 5.663], [-0.003, 6.23, 5.67], [0.002, 2.672, 5.675], [-3.773, 1.779, 5.662], [-1.256, 1.778, 5.677], [-1.256, 5.334, 5.67], [-2.515, 2.662, 5.669], [-5.032, 3.569, 6.889], [-3.79, 4.44, 6.918], [-2.523, 7.105, 6.928], [-5.041, 7.128, 6.918], [-6.297, 4.472, 6.928], [-3.764, 0.871, 6.916], [-7.536, 3.588, 6.938], [-0.011, 0.008, 6.935], [-6.287, 0.884, 6.94], [-1.242, 0.884, 6.944], [-1.266, 4.425, 6.946], [-2.513, 3.538, 6.946], [-6.245, 1.832, 8.145], [-4.963, 2.656, 8.136], [-3.753, 1.774, 8.14], [-2.57, 6.148, 8.161], [-3.877, 5.329, 8.171], [-1.323, 5.318, 8.174], [-6.36, 5.417, 8.198], [-5.072, 6.246, 8.171], [-0.08, 6.219, 8.198], [-7.459, 2.692, 8.187], [-1.161, 1.809, 8.206], [-2.45, 2.612, 8.24], [-4.552, 3.906, 9.512], [-2.55, 7.121, 9.72], [-4.759, 0.619, 9.739], [-0.28, 0.541, 9.816], [-6.848, 4.196, 9.838], [-2.149, 3.948, 9.917], [-4.125, 2.716, 11.572], [-6.154, 6.248, 11.575], [-0.406, 2.62, 11.719], [-2.117, 6.164, 11.745], [-6.046, 3.876, 12.349], [-4.142, 0.284, 12.186], [-2.254, 3.838, 12.53], [-0.32, 0.366, 12.569], [-4.167, 5.115, 13.293], [-2.319, 1.446, 13.37], [-0.308, 5.041, 13.43], [-5.918, 1.518, 13.336], [-5.958, 3.898, 14.975], [-4.135, 0.308, 15.028], [-2.252, 3.912, 15.012], [-0.312, 0.364, 15.026], [-5.97, 1.599, 15.879], [-4.125, 5.17, 15.918], [-2.241, 1.603, 15.884], [-0.307, 5.157, 15.922], [-4.118, 2.888, 16.752], [-2.208, 6.417, 16.75], [-0.303, 2.879, 16.712], [-6.007, 6.397, 16.794]]}}, {"contact_face": "(211)", "contact_strains_percent": [4.3, -5.9], "area_angstrom2": 53.8, "formula": "C180Pt28Si16", "electron_barrier_eV": 4.17, "hole_barrier_eV": 1.13, "interface_energy_J_per_m2": 4.07, "k_mesh": [4, 4, 1], "largest_force_eV_per_angstrom": 0.279, "relaxation_settled": true, "thickest_mixed_layer_angstrom": 0.0, "contact_atoms": 44, "contact_atoms_over_3.6_angstrom_from_the_semiconductors": 26, "structure_from_the_learned_potential": {"lattice_angstrom": [[0.0, 7.121, 0.0], [-7.553, -3.561, 0.0], [2.236, 0.687, 32.013]], "species": ["Pt", "Pt", "Pt", "Pt", "Si", "Si", "Pt", "Pt", "Pt", "Pt", "Si", "Si", "C", "C", "C", "C", "C", "C", "C", "C", "C", "C", "C", "C", "C", "C", "C", "C", "C", "C", "C", "C", "C", "C", "C", "C", "C", "C", "C", "C", "C", "C", "C", "C", "C", "C", "C", "C", "C", "C", "C", "C", "C", "C", "C", "C", "C", "C", "C", "C", "C", "C", "C", "C", "C", "C", "C", "C", "C", "C", "C", "C", "C", "C", "C", "C", "C", "C", "C", "C", "C", "C", "C", "C", "C", "C", "C", "C", "C", "C", "C", "C", "C", "C", "C", "C", "C", "C", "C", "C", "C", "C", "C", "C", "C", "C", "C", "C", "C", "C", "C", "C", "C", "C", "C", "C", "C", "C", "C", "C", "C", "C", "C", "C", "C", "C", "C", "C", "C", "C", "C", "C", "C", "C", "C", "C", "C", "C", "C", "C", "C", "C", "C", "C", "C", "C", "C", "C", "C", "C", "C", "C", "C", "C", "C", "C", "C", "C", "C", "C", "C", "C", "C", "C", "C", "C", "C", "C", "C", "C", "C", "C", "C", "C", "C", "C", "C", "C", "C", "C", "C", "C", "C", "C", "C", "C", "C", "C", "C", "C", "C", "C", "Si", "Si", "Pt", "Pt", "Pt", "Pt", "Si", "Si", "Pt", "Pt", "Pt", "Pt", "Si", "Si", "Pt", "Pt", "Pt", "Pt", "Si", "Si", "Pt", "Pt", "Pt", "Pt", "Si", "Si", "Pt", "Pt", "Pt", "Pt", "Si", "Si"], "cartesian_positions_angstrom": [[-0.25, 4.889, -13.665], [-3.956, 2.901, -13.603], [-6.273, 3.953, -12.787], [-2.64, 5.865, -12.725], [-5.732, 1.64, -12.505], [-1.867, 3.61, -12.321], [-1.266, 1.312, -11.856], [-5.058, -0.469, -11.719], [-7.439, 0.618, -10.966], [-3.833, 3.86, -10.957], [-3.1, 0.367, -10.778], [-7.003, -3.054, -10.659], [-5.041, -1.004, -9.51], [-1.278, 1.928, -9.535], [-2.539, -0.939, -9.478], [-4.989, 2.581, -9.477], [-1.198, 5.407, -9.472], [-3.74, 1.716, -9.432], [-6.312, 1.815, -9.433], [-6.35, -1.779, -9.425], [-2.59, 2.682, -9.424], [-0.006, 2.732, -9.408], [-3.783, 5.283, -9.408], [-7.509, 2.722, -9.412], [-5.042, -0.005, -8.244], [-1.267, 0.903, -8.225], [-1.253, 4.476, -8.205], [-6.292, 0.89, -8.198], [-5.029, 3.542, -8.192], [-2.524, 3.581, -8.194], [-2.506, -0.016, -8.188], [-3.768, 0.848, -8.176], [-7.559, 0.026, -8.163], [-3.78, 4.436, -8.156], [-6.297, -2.664, -8.151], [-7.551, -3.527, -8.157], [-1.269, 1.797, -6.943], [-5.033, -0.884, -6.943], [-3.779, 1.769, -6.923], [-6.289, 1.786, -6.926], [-1.255, 5.354, -6.922], [-2.521, 2.677, -6.926], [-3.783, 5.341, -6.914], [-5.035, 2.666, -6.92], [-2.513, -0.894, -6.926], [-7.556, -0.883, -6.918], [-6.284, -1.768, -6.913], [-7.556, 2.684, -6.918], [-5.033, 0.005, -5.672], [-1.26, 0.89, -5.675], [-3.772, 0.89, -5.658], [-1.259, 4.453, -5.667], [-2.516, 3.56, -5.657], [-2.516, -0.003, -5.666], [-6.295, 0.89, -5.67], [-3.777, 4.448, -5.66], [-5.038, 3.562, -5.655], [0.0, -0.0, -5.656], [-0.003, 3.561, -5.656], [-6.297, -2.665, -5.66], [-3.777, 1.784, -4.402], [-5.03, -0.888, -4.407], [-2.514, 2.666, -4.401], [-1.255, 1.779, -4.408], [0.003, 2.668, -4.402], [-5.04, 2.666, -4.402], [-2.519, -0.89, -4.404], [-3.776, -1.782, -4.405], [-6.288, -1.778, -4.401], [-7.556, 2.671, -4.4], [-6.299, 1.778, -4.406], [-1.26, 5.342, -4.403], [0.0, 0.0, -3.147], [-1.259, 4.451, -3.147], [0.0, 3.561, -3.147], [-1.259, 0.89, -3.147], [-5.036, 3.561, -3.147], [-6.294, 0.89, -3.147], [-5.036, 0.0, -3.147], [-6.294, -2.67, -3.147], [-2.518, 3.561, -3.147], [-3.777, 0.89, -3.147], [-2.518, 0.0, -3.147], [-3.777, 4.451, -3.147], [-6.294, -1.78, -1.888], [0.0, 6.231, -1.888], [-6.294, 1.78, -1.888], [0.0, 2.67, -1.888], [-3.777, -1.78, -1.888], [-5.036, 2.67, -1.888], [-3.777, 1.78, -1.888], [-5.036, -0.89, -1.888], [-1.259, 5.341, -1.888], [-2.518, 2.67, -1.888], [-1.259, 1.78, -1.888], [-2.518, -0.89, -1.888], [-5.036, 0.0, -0.629], [-6.294, -2.67, -0.629], [-5.036, 3.561, -0.629], [-6.294, 0.89, -0.629], [-2.518, 0.0, -0.629], [-3.777, 4.451, -0.629], [-2.518, 3.561, -0.629], [-3.777, 0.89, -0.629], [0.0, 0.0, -0.629], [-1.259, 4.451, -0.629], [0.0, 3.561, -0.629], [-1.259, 0.89, -0.629], [-3.777, 1.78, 0.629], [-5.036, -0.89, 0.629], [-3.777, -1.78, 0.629], [-5.036, 2.67, 0.629], [-1.259, 1.78, 0.629], [-2.518, -0.89, 0.629], [-1.259, 5.341, 0.629], [-2.518, 2.67, 0.629], [-6.294, -1.78, 0.629], [-7.553, 2.67, 0.629], [-6.294, 1.78, 0.629], [-7.553, -0.89, 0.629], [-2.518, 3.561, 1.888], [-3.777, 0.89, 1.888], [-2.518, 0.0, 1.888], [-3.777, 4.451, 1.888], [0.0, 3.561, 1.888], [-1.259, 0.89, 1.888], [0.0, 0.0, 1.888], [-1.259, 4.451, 1.888], [-5.036, 0.0, 1.888], [-6.294, -2.67, 1.888], [-5.036, 3.561, 1.888], [-6.294, 0.89, 1.888], [-1.259, 5.341, 3.147], [-2.518, 2.67, 3.147], [-1.259, 1.78, 3.147], [-2.518, -0.89, 3.147], [-6.294, 1.78, 3.147], [-7.553, -0.89, 3.147], [-6.294, -1.78, 3.147], [-7.553, 2.67, 3.147], [-3.777, 1.78, 3.147], [-5.036, -0.89, 3.147], [-3.777, -1.78, 3.147], [-5.036, 2.67, 3.147], [-3.785, 4.451, 4.4], [-3.773, 0.882, 4.394], [-5.035, -0.005, 4.402], [-1.259, 0.888, 4.404], [0.001, 3.561, 4.398], [-0.003, -0.004, 4.409], [-1.265, 4.44, 4.397], [-2.53, 3.558, 4.41], [-6.294, 0.887, 4.401], [-5.041, 3.555, 4.41], [-6.298, -2.674, 4.412], [-2.513, -0.005, 4.414], [-3.776, 1.774, 5.644], [-2.517, 2.656, 5.665], [-5.044, -0.894, 5.657], [-1.26, 1.78, 5.664], [0.004, 2.674, 5.655], [-3.779, 5.332, 5.661], [-0.008, 6.24, 5.672], [-5.047, 2.665, 5.668], [-1.267, 5.334, 5.655], [-6.302, 1.788, 5.661], [-6.295, -1.778, 5.677], [-2.516, -0.903, 5.687], [-3.779, 0.869, 6.886], [-5.026, 0.001, 6.894], [0.006, 3.579, 6.898], [-3.771, 4.427, 6.911], [-0.007, 0.05, 6.917], [-1.271, 0.908, 6.928], [-1.253, 4.43, 6.924], [-6.297, 0.908, 6.93], [-5.041, 3.568, 6.935], [-2.525, 3.54, 6.945], [-2.516, -0.002, 6.966], [-6.288, -2.657, 6.979], [-3.821, 1.734, 8.146], [-3.766, 5.285, 8.152], [0.007, 2.729, 8.152], [-1.185, 5.327, 8.157], [-0.038, 6.299, 8.169], [-5.019, 2.64, 8.17], [-4.977, -0.886, 8.167], [-2.578, 2.613, 8.214], [-6.342, 1.873, 8.21], [-1.24, 1.831, 8.215], [-6.283, -1.663, 8.249], [-2.492, -1.03, 8.27], [-4.312, 0.387, 9.398], [-0.67, 0.53, 9.518], [-7.5, 0.602, 9.695], [-3.889, 3.832, 9.705], [-6.266, -2.196, 10.455], [-2.499, -0.4, 10.608], [-1.914, 4.416, 11.063], [-5.6, 2.818, 11.25], [-1.122, 2.169, 11.474], [-5.043, 0.509, 11.531], [-7.37, 1.548, 12.347], [-3.526, 3.123, 12.407], [-2.911, 0.82, 12.763], [-6.754, -0.81, 12.743], [-5.989, 4.088, 13.24], [-2.274, 5.691, 13.234], [-0.898, 1.306, 14.096], [-4.696, -0.491, 14.088], [-0.177, 6.177, 14.538], [-3.927, 4.364, 14.573], [-3.38, 2.015, 14.936], [-7.173, 0.286, 14.904], [-5.705, 3.128, 15.822], [-1.914, 4.856, 15.854], [-5.157, 0.781, 16.186], [-1.351, 2.528, 16.216], [-0.636, 0.276, 16.657], [-4.388, -1.487, 16.672], [-3.1, 1.05, 17.52], [-6.815, -0.554, 17.526], [-2.318, 5.953, 18.013], [-6.168, 4.323, 17.995]]}, "structure_relaxed_in_r2scan": {"lattice_angstrom": [[0.0, 7.121, 0.0], [-7.553, -3.561, 0.0], [2.231, 0.658, 32.014]], "species": ["Pt", "Pt", "Pt", "Pt", "Si", "Si", "Pt", "Pt", "Pt", "Pt", "Si", "Si", "C", "C", "C", "C", "C", "C", "C", "C", "C", "C", "C", "C", "C", "C", "C", "C", "C", "C", "C", "C", "C", "C", "C", "C", "C", "C", "C", "C", "C", "C", "C", "C", "C", "C", "C", "C", "C", "C", "C", "C", "C", "C", "C", "C", "C", "C", "C", "C", "C", "C", "C", "C", "C", "C", "C", "C", "C", "C", "C", "C", "C", "C", "C", "C", "C", "C", "C", "C", "C", "C", "C", "C", "C", "C", "C", "C", "C", "C", "C", "C", "C", "C", "C", "C", "C", "C", "C", "C", "C", "C", "C", "C", "C", "C", "C", "C", "C", "C", "C", "C", "C", "C", "C", "C", "C", "C", "C", "C", "C", "C", "C", "C", "C", "C", "C", "C", "C", "C", "C", "C", "C", "C", "C", "C", "C", "C", "C", "C", "C", "C", "C", "C", "C", "C", "C", "C", "C", "C", "C", "C", "C", "C", "C", "C", "C", "C", "C", "C", "C", "C", "C", "C", "C", "C", "C", "C", "C", "C", "C", "C", "C", "C", "C", "C", "C", "C", "C", "C", "C", "C", "C", "C", "C", "C", "C", "C", "C", "C", "C", "C", "Si", "Si", "Pt", "Pt", "Pt", "Pt", "Si", "Si", "Pt", "Pt", "Pt", "Pt", "Si", "Si", "Pt", "Pt", "Pt", "Pt", "Si", "Si", "Pt", "Pt", "Pt", "Pt", "Si", "Si", "Pt", "Pt", "Pt", "Pt", "Si", "Si"], "cartesian_positions_angstrom": [[-0.206, 4.953, -13.649], [-3.923, 2.971, -13.615], [-6.285, 3.925, -12.81], [-2.636, 5.875, -12.757], [-5.662, 1.644, -12.495], [-1.862, 3.691, -12.315], [-1.243, 1.421, -11.807], [-5.05, -0.478, -11.707], [-7.417, 0.622, -10.954], [-3.878, 3.823, -10.937], [-3.091, 0.378, -10.796], [-6.953, -3.062, -10.664], [-5.047, -1.013, -9.509], [-1.274, 1.94, -9.527], [-2.537, -0.942, -9.491], [-4.987, 2.577, -9.462], [-1.198, 5.401, -9.464], [-3.732, 1.712, -9.419], [-6.312, 1.81, -9.421], [-6.352, -1.788, -9.411], [-2.585, 2.68, -9.402], [0.001, 2.729, -9.4], [-3.789, 5.283, -9.415], [-7.51, 2.727, -9.408], [-5.036, -0.017, -8.244], [-1.268, 0.903, -8.224], [-1.252, 4.474, -8.208], [-6.288, 0.884, -8.2], [-5.028, 3.535, -8.182], [-2.53, 3.583, -8.189], [-2.508, -0.026, -8.19], [-3.765, 0.845, -8.172], [-7.557, 0.029, -8.164], [-3.784, 4.435, -8.159], [-6.295, -2.67, -8.143], [-7.552, -3.527, -8.154], [-1.261, 1.796, -6.943], [-5.04, -0.892, -6.94], [-3.776, 1.769, -6.92], [-6.292, 1.781, -6.927], [-1.257, 5.346, -6.928], [-2.515, 2.671, -6.926], [-3.784, 5.342, -6.916], [-5.038, 2.658, -6.918], [-2.509, -0.899, -6.924], [-7.551, -0.881, -6.918], [-6.291, -1.778, -6.91], [-7.559, 2.679, -6.915], [-5.029, 0.005, -5.675], [-1.264, 0.894, -5.673], [-3.772, 0.892, -5.659], [-1.261, 4.455, -5.668], [-2.518, 3.562, -5.665], [-2.518, -0.0, -5.669], [-6.292, 0.888, -5.671], [-3.776, 4.452, -5.658], [-5.034, 3.563, -5.66], [-0.004, 0.005, -5.66], [-0.005, 3.566, -5.662], [-6.295, -2.67, -5.658], [-3.778, 1.784, -4.404], [-5.036, -0.888, -4.411], [-2.516, 2.67, -4.407], [-1.255, 1.784, -4.408], [0.004, 2.674, -4.407], [-5.04, 2.669, -4.406], [-2.516, -0.888, -4.408], [-3.777, -1.777, -4.404], [-6.293, -1.782, -4.403], [-7.554, 2.673, -4.404], [-6.298, 1.777, -4.408], [-1.258, 5.342, -4.405], [0.0, 0.0, -3.147], [-1.259, 4.451, -3.147], [0.0, 3.561, -3.147], [-1.259, 0.89, -3.147], [-5.036, 3.561, -3.147], [-6.294, 0.89, -3.147], [-5.036, 0.0, -3.147], [-6.294, -2.67, -3.147], [-2.518, 3.561, -3.147], [-3.777, 0.89, -3.147], [-2.518, 0.0, -3.147], [-3.777, 4.451, -3.147], [-6.294, -1.78, -1.888], [0.0, 6.231, -1.888], [-6.294, 1.78, -1.888], [0.0, 2.67, -1.888], [-3.777, -1.78, -1.888], [-5.036, 2.67, -1.888], [-3.777, 1.78, -1.888], [-5.036, -0.89, -1.888], [-1.259, 5.341, -1.888], [-2.518, 2.67, -1.888], [-1.259, 1.78, -1.888], [-2.518, -0.89, -1.888], [-5.036, 0.0, -0.629], [-6.294, -2.67, -0.629], [-5.036, 3.561, -0.629], [-6.294, 0.89, -0.629], [-2.518, 0.0, -0.629], [-3.777, 4.451, -0.629], [-2.518, 3.561, -0.629], [-3.777, 0.89, -0.629], [0.0, 0.0, -0.629], [-1.259, 4.451, -0.629], [0.0, 3.561, -0.629], [-1.259, 0.89, -0.629], [-3.777, 1.78, 0.629], [-5.036, -0.89, 0.629], [-3.777, -1.78, 0.629], [-5.036, 2.67, 0.629], [-1.259, 1.78, 0.629], [-2.518, -0.89, 0.629], [-1.259, 5.341, 0.629], [-2.518, 2.67, 0.629], [-6.294, -1.78, 0.629], [-7.553, 2.67, 0.629], [-6.294, 1.78, 0.629], [-7.553, -0.89, 0.629], [-2.518, 3.561, 1.888], [-3.777, 0.89, 1.888], [-2.518, 0.0, 1.888], [-3.777, 4.451, 1.888], [0.0, 3.561, 1.888], [-1.259, 0.89, 1.888], [0.0, 0.0, 1.888], [-1.259, 4.451, 1.888], [-5.036, 0.0, 1.888], [-6.294, -2.67, 1.888], [-5.036, 3.561, 1.888], [-6.294, 0.89, 1.888], [-1.259, 5.341, 3.147], [-2.518, 2.67, 3.147], [-1.259, 1.78, 3.147], [-2.518, -0.89, 3.147], [-6.294, 1.78, 3.147], [-7.553, -0.89, 3.147], [-6.294, -1.78, 3.147], [-7.553, 2.67, 3.147], [-3.777, 1.78, 3.147], [-5.036, -0.89, 3.147], [-3.777, -1.78, 3.147], [-5.036, 2.67, 3.147], [-3.778, 4.454, 4.404], [-3.776, 0.886, 4.402], [-5.037, -0.004, 4.401], [-1.258, 0.893, 4.407], [-0.0, 3.561, 4.402], [-0.003, 0.001, 4.405], [-1.261, 4.447, 4.406], [-2.524, 3.561, 4.408], [-6.295, 0.889, 4.402], [-5.037, 3.562, 4.408], [-6.297, -2.67, 4.42], [-2.513, -0.0, 4.416], [-3.774, 1.78, 5.652], [-2.518, 2.666, 5.666], [-5.037, -0.891, 5.655], [-1.266, 1.788, 5.665], [0.005, 2.673, 5.662], [-3.776, 5.334, 5.663], [-0.006, 6.243, 5.666], [-5.046, 2.67, 5.666], [-1.266, 5.339, 5.667], [-6.298, 1.79, 5.663], [-6.291, -1.77, 5.683], [-2.516, -0.9, 5.688], [-3.779, 0.865, 6.892], [-5.031, 0.0, 6.888], [0.003, 3.579, 6.905], [-3.775, 4.421, 6.908], [-0.008, 0.045, 6.919], [-1.266, 0.916, 6.932], [-1.256, 4.424, 6.928], [-6.302, 0.911, 6.924], [-5.044, 3.565, 6.942], [-2.531, 3.533, 6.948], [-2.511, -0.007, 6.97], [-6.292, -2.651, 6.982], [-3.824, 1.724, 8.152], [-3.775, 5.284, 8.143], [0.013, 2.724, 8.156], [-1.19, 5.323, 8.143], [-0.047, 6.296, 8.162], [-5.023, 2.638, 8.163], [-4.98, -0.888, 8.153], [-2.58, 2.606, 8.202], [-6.346, 1.868, 8.204], [-1.241, 1.831, 8.234], [-6.284, -1.662, 8.252], [-2.497, -1.052, 8.269], [-4.377, 0.387, 9.405], [-0.685, 0.51, 9.536], [-7.45, 0.622, 9.68], [-3.912, 3.826, 9.693], [-6.279, -2.195, 10.448], [-2.532, -0.534, 10.549], [-1.913, 4.318, 11.056], [-5.666, 2.805, 11.237], [-1.139, 2.134, 11.499], [-5.043, 0.524, 11.551], [-7.406, 1.478, 12.356], [-3.57, 3.057, 12.391], [-2.892, 0.778, 12.773], [-6.748, -0.838, 12.781], [-6.02, 4.068, 13.223], [-2.321, 5.625, 13.189], [-0.905, 1.292, 14.105], [-4.675, -0.486, 14.091], [-0.252, 6.159, 14.503], [-4.005, 4.337, 14.553], [-3.348, 2.048, 14.956], [-7.126, 0.34, 14.944], [-5.749, 3.059, 15.8], [-1.971, 4.769, 15.812], [-5.092, 0.77, 16.204], [-1.292, 2.51, 16.253], [-0.639, 0.255, 16.651], [-4.422, -1.528, 16.666], [-3.077, 1.039, 17.534], [-6.776, -0.517, 17.567], [-2.35, 5.945, 17.976], [-6.206, 4.329, 17.983]]}}], "notes_on_the_results": {"notes": ["the search could add or remove atoms at the chemical potentials given, as if from a reservoir, and the interface energy includes what that gained; had the two crystals been their only source, with pure elements left over, the same cells would give 4.34 J/m², or less if those elements reacted in turn", "the learned potential has this contact's own cell up to 4% from r²SCAN's, so its choice of cells, and the strain energy that the interface energy rests on, are less sure"]}, "run_times": ["structure search with the learned potential PET-MAD, 2 runs (198 to 224 atoms): 1,077 to 1,420 s each on 16 vCPUs (AMD EPYC).", "r²SCAN relaxation in our DFT code, 2 runs (198 to 224 atoms): 397 to 447 s each on 16 vCPUs (Intel Xeon).", "r²SCAN single point in our DFT code (198 atoms): 652 s on 16 vCPUs (Intel Xeon).", "r²SCAN single point in our DFT code (224 atoms): 208 s on 16 vCPUs (Intel Xeon)."]}